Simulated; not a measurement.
{"formula": "CaRh2P2", "space_group": "I4/mmm", "property": "optical response and colour of a metal", "method": {"name": "r²SCAN", "program": "dft", "known_error": "In our tests on 21 metals, its reflectance near 633 nm missed the measured one by 4 percentage points in the median, but by 19 to 28 in copper, TiN and AuAl₂, and in an earlier test by 38 in VN."}, "notes": ["The spectrum is that of independent particles, without local fields or spin–orbit coupling. The free electrons' damping isn't calculated, but taken as 0.1 eV. The transitions between bands are smeared by 0.1 eV, and their lifetimes, which would smooth peaks and dips, are left out.", "A reflectance is a flat surface's at normal incidence, and the colour is that of its mirror reflection in daylight. They and ε are means over polarisations. The film is free-standing and has that mean ε, and the sunlight is AM1.5G. The sphere is far smaller than the wavelength, and a value for a range is a mean over photon energy.", "The lowest plasmon is taken as the first energy at which ε₁ rises through zero with an ε₂ under 2, or under 5 if that zero is sharp. The strongest peak of energy loss can lie far higher. Over 8 eV ε₁ often grazes zero, so the plasmon can be many eV wide, and another zero could have counted. Its energy hasn't been tested against measurement.", "The remaining notes are on the crystal's structure and ground state.", "A real form can lie above another if it is made at high pressure or temperature. DFT can also misrank two forms, as r²SCAN puts rutile above anatase, and hcp Co above bcc."], "values": {"unscreened_plasma_energy_of_free_electrons_eV": 3.08, "least_unscreened_plasma_energy_over_polarisations_eV": 2.46, "polarisation_of_plasmon_and_onset": "along c", "lowest_plasmon_eV": 17.16, "interband_onset_eV": null, "reflectance_percent": {"450 nm": 42, "550 nm": 48, "633 nm": 53, "650 nm": 54}, "permittivity_at_633_nm": {"ε1": -0.51, "ε2": 18}, "interband_ε2": {"0.5 eV": 42, "0.75 eV": 33, "1 eV": 30, "1.25 eV": 24, "1.5 eV": 22, "2 eV": 17, "3 eV": 13, "5 eV": 6.4}, "plasmonic_quality_−ε1/ε2_at_633_nm": 0.03, "colour_CIELAB": {"L*": 75, "a*": 2, "b*": 7, "C*": 7}, "sunlight_absorbed_by_an_opaque_piece_percent": 48, "daylight_through_a_10_nm_film_percent": 32, "width_of_hyperbolic_range_eV": 0.0, "absorption_of_a_small_sphere_in_water_um2_per_um3": {"400 to 700 nm": 17, "700 to 1350 nm": 4.9}, "mean_interband_ε2_from_800_to_2500_nm": 29}, "structure": {"cell": {"a": 4.009, "c": 9.684}, "sites": [["Ca", "2a", 0, 0, 0], ["Rh", "4d", 0, 0.5, 0.25], ["P", "4e", 0, 0, 0.3843]], "relaxed_in": "r²SCAN", "starting_structure": "a calculated one from the Materials Project"}, "ground_state": {"method": "r²SCAN", "program": "dft", "energy_above_hull_meV_per_atom": 32, "magnetic_order": "none"}, "notes_on_the_results": {"notes": ["The free electrons' plasma energy is 3.08 eV (2.5 across c and 4.0 along c). The plasmon is given for light polarised along c, where the crystal conducts best. That polarisation's ε₁ first rises through zero at 3.25 eV, but with an ε₂ of 7.2 that is too damped to count as a plasmon. The lowest zero that is sharp, or has little loss, is the plasmon at 17.16 eV.", "For light polarised along c, the ε₂ of the transitions between bands is already over 1 at 0.3 eV, the lowest energy that is looked at, so no onset is given. A clear window, in which it stays under 1 just above the plasmon, is looked for only where the plasmon lies under 5 eV.", "At 633 nm, by axis, ε is 3.3 + 17i across c and −8.1 + 18i along c. Depending on the polarisation, it reflects 49% across c and 62% along c, a contrast of 14 points by the unrounded values.", "The absorption of a small sphere of it in water has no strong, clear peak between 0.5 and 5 eV, but rises to 64 μm² per μm³ by 5 eV. The sphere's plasmon needs ε₁ near −3.5 and a small ε₂.", "From 0.45 eV to 3.24 eV, ε₁ is negative for one polarisation and positive for another, and that is the widest of several such stretches. But to count as hyperbolic it has to be larger in size than ε₂ in both, and no such range is 0.05 eV wide. Within that stretch it comes nearest at 2.50 eV, where ε is 5.3 + 12i across c and −4.4 + 9.5i along c.", "The remaining notes are on the crystal's structure and ground state.", "The crystal lies 32 meV per atom above another structure of this formula, one built by analogy with a form of CaIr₂P₂, in space group P3_221."]}, "run_times": {"this_property": ["r²SCAN single point with independent-particle optics (5 atoms, 864 k-points, 40 empty bands): 2.7 min on 4 vCPUs (AMD EPYC)."]}}